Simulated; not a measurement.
{"formula": "Sr2Cu2In3", "space_group": "C2/m", "property": "electric field gradients and quadrupole couplings", "method": {"name": "r²SCAN", "program": "dft", "known_error": "In our tests on 74 crystals, 83 quadrupole couplings of various elements lay typically 10% from the measured ones, and within 25% four times in five, though small ones can be far off."}, "notes": ["The gradients are for atoms at rest. Vzz is the tensor's principal value of largest size. A coupling is the size of eQVzz/h, for the isotope's tabulated quadrupole moment Q (Stone, IAEA, INDC(NDS)-0833, 2021). A site's number counts its element's sites in the structure's order.", "Spin–orbit coupling is left out, which can move the gradients at and beside In. In our tests it moved some heavy elements' by next to nothing, and Bi's in Bi₂Se₃ by over half.", "At Sr, In1 and In2, a coarser mesh of k-points may change the gradient by up to a quarter, or by 0.04 × 10²¹ V/m² where it is small."], "caution": "Some of these results are doubtful; see the notes after them.", "values": {"sites": {"Sr": {"Vzz_1e21_V_per_m2": -4.7, "asymmetry": 0.9, "isotope": "87Sr", "quadrupole_coupling_size_MHz": 34.7, "highest_NQR_line_MHz": 5.38}, "Cu": {"Vzz_1e21_V_per_m2": 2.2, "asymmetry": 0.39, "Vzz_axis": "at 82° to its shortest bond (to In)", "isotope": "63Cu", "quadrupole_coupling_size_MHz": 11.7, "highest_NQR_line_MHz": 6.01}, "In1": {"Vzz_1e21_V_per_m2": 7.66, "asymmetry": 0.9, "isotope": "115In", "quadrupole_coupling_size_MHz": 143, "highest_NQR_line_MHz": 22.2}, "In2": {"Vzz_1e21_V_per_m2": 6.4, "asymmetry": 0.22, "isotope": "115In", "quadrupole_coupling_size_MHz": 120, "highest_NQR_line_MHz": 19.8}}}, "structure": {"cell": {"a": 11.529, "b": 4.441, "c": 7.919, "beta": 120.95}, "sites": [["Sr", "4i", 0.3646, 0, 0.2273], ["Cu", "4i", 0.3704, 0, 0.8034], ["In", "2a", 0, 0, 0], ["In", "4i", 0.1442, 0, 0.4449]], "relaxed_in": "r²SCAN", "starting_structure": "a calculated one from the Alexandria database"}, "ground_state": {"method": "r²SCAN", "program": "dft", "energy_above_hull_meV_per_atom": 115, "magnetic_order": "none"}, "notes_on_the_results": {"notes": ["By Löwdin's projections, Cu's d orbitals hold 9.76 electrons, and dxy + dx²−y² − (dxz + dyz)/2 − dz² is −0.04, with z along the axis of Vzz. These counts move charge from anions to cations, so they compare only between sites with like neighbours, and to about 0.03 electron. A positive imbalance makes Vzz more positive, but uneven p orbitals, which aren't counted, often outweigh it.", "Where the asymmetry is near 1, Vzz's sign and axis say little."]}, "run_times": {"this_property": ["r²SCAN single point with electric field gradients, 2 runs (7 atoms): 17 s (1,120 k-points) and 29 s (2,304 k-points) on 16 vCPUs (AMD EPYC).", "r²SCAN single point (7 atoms, 525 k-points): 12 s on 16 vCPUs (AMD EPYC).", "Together these used 15 vCPU-minutes."]}}